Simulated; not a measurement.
{"formula": "Rh8SbTe2", "space_group": "Immm", "property": "optical response and colour of a metal", "method": {"name": "r²SCAN", "program": "dft", "known_error": "In our tests on 21 metals, its reflectance near 633 nm missed the measured one by 4 percentage points in the median, but by 19 to 28 in copper, TiN and AuAl₂, and in an earlier test by 38 in VN."}, "notes": ["The spectrum is that of independent particles, without local fields or spin–orbit coupling. The free electrons' damping isn't calculated, but taken as 0.1 eV. The transitions between bands are smeared by 0.1 eV, and their lifetimes, which would smooth peaks and dips, are left out.", "A reflectance is a flat surface's at normal incidence, and the colour is that of its mirror reflection in daylight. They and ε are means over polarisations. The film is free-standing and has that mean ε, and the sunlight is AM1.5G. The sphere is far smaller than the wavelength, and a value for a range is a mean over photon energy.", "The lowest plasmon is taken as the first energy at which ε₁ rises through zero with an ε₂ under 2, or under 5 if that zero is sharp. The strongest peak of energy loss can lie far higher. Over 8 eV ε₁ often grazes zero, so the plasmon can be many eV wide, and another zero could have counted. Its energy hasn't been tested against measurement."], "values": {"unscreened_plasma_energy_of_free_electrons_eV": 3.19, "least_unscreened_plasma_energy_over_polarisations_eV": 2.89, "polarisation_of_plasmon_and_onset": "along b", "lowest_plasmon_eV": 17.72, "interband_onset_eV": null, "reflectance_percent": {"450 nm": 60, "550 nm": 65, "633 nm": 65, "650 nm": 65}, "permittivity_at_633_nm": {"ε1": -7.3, "ε2": 32}, "interband_ε2": {"0.5 eV": 55, "0.75 eV": 44, "1 eV": 49, "1.25 eV": 49, "1.5 eV": 45, "2 eV": 31, "3 eV": 13, "5 eV": 6.9}, "plasmonic_quality_−ε1/ε2_at_633_nm": 0.23, "colour_CIELAB": {"L*": 84, "a*": 0, "b*": 3, "C*": 4}, "sunlight_absorbed_by_an_opaque_piece_percent": 36, "daylight_through_a_10_nm_film_percent": 16, "width_of_hyperbolic_range_eV": 0.0, "absorption_of_a_small_sphere_in_water_um2_per_um3": {"400 to 700 nm": 13, "700 to 1350 nm": 3.1}, "mean_interband_ε2_from_800_to_2500_nm": 47}, "structure": {"cell": {"a": 3.916, "b": 7.397, "c": 12.232}, "sites": [["Rh", "4g", 0, 0.2583, 0], ["Rh", "4i", 0, 0, 0.1596], ["Rh", "8l", 0, 0.2424, 0.3297], ["Sb", "2b", 0, 0.5, 0.5], ["Te", "4j", 0.5, 0, 0.3423]], "relaxed_in": "r²SCAN", "starting_structure": "a calculated one from the Alexandria database"}, "ground_state": {"method": "r²SCAN", "program": "dft", "energy_above_hull_meV_per_atom": 92, "magnetic_order": "none"}, "notes_on_the_results": {"notes": ["The free electrons' plasma energy is 3.19 eV (3.3 along a, 3.4 along b and 2.9 along c). The plasmon is given for light polarised along b, where the crystal conducts best. That polarisation's ε₁ first rises through zero at 0.63 eV, but with an ε₂ of 44 that is too damped to count as a plasmon. The lowest zero that is sharp, or has little loss, is the plasmon at 17.72 eV.", "For light polarised along b, the ε₂ of the transitions between bands is already over 1 at 0.3 eV, the lowest energy that is looked at, so no onset is given. A clear window, in which it stays under 1 just above the plasmon, is looked for only where the plasmon lies under 5 eV.", "At 633 nm, depending on the polarisation, it reflects 66% along a, 66% along b and 63% along c, a contrast of 3 points.", "The absorption of a small sphere of it in water has no strong, clear peak between 0.5 and 5 eV, but rises to 66 μm² per μm³ by 5 eV. The sphere's plasmon needs ε₁ near −3.5 and a small ε₂.", "From 4.99 eV to 6.44 eV, ε₁ is negative for one polarisation and positive for another, and that is the widest of several such stretches. But to count as hyperbolic it has to be larger in size than ε₂ in both, and no such range is 0.05 eV wide. Within that stretch it comes nearest at 6.18 eV, where ε is 0.36 + 6.0i along a, −0.43 + 5.2i along b and 0.47 + 5.8i along c."]}, "run_times": {"this_property": ["r²SCAN single point with independent-particle optics (11 atoms, 432 k-points, 187 bands, k·p interpolation between the k-points): 2.8 min on 4 vCPUs (AMD EPYC)."]}}